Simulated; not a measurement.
{"formula": "HfWGa", "space_group": "Pmmn", "property": "electric field gradients and quadrupole couplings", "method": {"name": "r²SCAN", "program": "dft", "known_error": "In our tests on 74 crystals, 83 quadrupole couplings of various elements lay typically 10% from the measured ones, and within 25% four times in five, though small ones can be far off."}, "notes": ["The gradients are for atoms at rest. Vzz is the tensor's principal value of largest size. A coupling is the size of eQVzz/h, for the isotope's tabulated quadrupole moment Q (Stone, IAEA, INDC(NDS)-0833, 2021).", "Spin–orbit coupling is left out, which can move the gradients at and beside Hf and W. In our tests it moved some heavy elements' by next to nothing, and Bi's in Bi₂Se₃ by over half.", "We haven't compared a gradient at W with measurement, so the known error doesn't cover it."], "caution": "Some of these results are doubtful; see the notes after them.", "structure": {"origin_choice": 2, "cell": {"a": 3.509, "b": 4.044, "c": 7.369}, "sites": [["Hf", "2a", 0.25, 0.25, 0.1415], ["W", "2b", 0.25, 0.75, 0.5098], ["Ga", "2a", 0.25, 0.25, 0.7618]], "relaxed_in": "r²SCAN", "starting_structure": "a calculated one from the Alexandria database"}, "values": {"sites": {"Hf": {"Vzz_1e21_V_per_m2": 15.3, "asymmetry": 0.49, "isotope": "177Hf", "quadrupole_coupling_size_MHz": 1249, "highest_NQR_line_MHz": 261}, "W": {"Vzz_1e21_V_per_m2": -9.26, "asymmetry": 0.16}, "Ga": {"Vzz_1e21_V_per_m2": 4.42, "asymmetry": 0.74, "Vzz_axis": "along a", "isotope": "69Ga", "quadrupole_coupling_size_MHz": 18.3, "highest_NQR_line_MHz": 9.94}}}, "ground_state": {"method": "r²SCAN", "program": "dft", "energy_above_hull_meV_per_atom": 80, "magnetic_order": "none"}, "notes_on_the_results": {"notes": ["By Löwdin's projections, Ga's p orbital along the axis of Vzz holds 0.81 electrons, and the two across it 0.94 each on average. These counts move charge from anions to cations, so they compare only between sites with like neighbours, and to about 0.03 electron. In our tests an imbalance of under 0.2 electron followed the gradient poorly.", "At Hf and W, a coarser mesh of k-points may change the gradient by up to a quarter, or by 0.04 × 10²¹ V/m² where it is small."]}, "run_times": {"this_property": ["r²SCAN single point with electric field gradients (6 atoms, 3,808 k-points): 19 s on 16 vCPUs (AMD EPYC).", "r²SCAN single point with electric field gradients (6 atoms, 1,716 k-points): 37 s on 4 vCPUs (AMD EPYC).", "r²SCAN single point (6 atoms, 810 k-points): 27 s on 4 vCPUs (AMD EPYC).", "Together these used 9.3 vCPU-minutes."]}}